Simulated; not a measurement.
{"subject": "Diffusion of one Mo adatom on Co(0001) with Pt in a quarter of its top layer", "series": ["Adatoms on Co(0001) with Pt in a quarter of its top layer, in which the adatom changes", "Mo adatoms on Co(0001), with a solute in a quarter of its top layer, in which the solute changes"], "substrate": "The cell has Co₆₀Pt₄ and one adatom, in 10.06 × 10.06 Å at 60°, and is 22.0 Å high. It was cut from the hcp crystal (a = 2.516 Å in RPBE, and r²SCAN+rVV10's c/a of 1.626), with close-packed rows along x, and its lowest 32 atoms are held. The added element's arrangement is a chosen model, p(2×2), and wasn't compared with others, such as mixed, clustered or misfitted ones. In RPBE the slab's moments of over 0.3 μB are all parallel. The clean slab was relaxed in each semilocal method, also from one random shake, which found nothing lower by over 0.02 eV. No other reconstruction was tried, whatever the real face does.", "method": {"RPBE": "Plane-wave PAW in the DFT code, with a cutoff of 420 eV (the middle of a smooth one), 3 × 3 k-points centred on Γ, Gaussian smearing of 0.15 eV extrapolated to zero, and a dipole correction. Spin is collinear, with a free moment. Each site and saddle is converged to 0.03 eV/Å on DFT's own forces, and each saddle's DFT curvature along its path is negative or nearly zero, unless a doubt says otherwise. Forces had an SCF tolerance of 1e-6 eV an atom, which is looser than the default. Each energy had the default, and the program's search for lower electronic states. In a magnetic slab that search keeps the order of the slab's moments.", "r²SCAN+rVV10": "Converged in the same way at its own lattice constant (-2.1%), with a cutoff of 570 eV. Its points began at RPBE's, and it had no search of its own for other sites or paths.", "search": "The learned potential PET-OMat-S v1.0.0, corrected to this case's 32 RPBE points, proposed the structures. From 10 unlike places it found 2 sites and traced 1 path between sites, and 5 exchanges with one surface atom, of which DFT followed the lowest if it came within about 0.6 eV of the hops. Every energy here is DFT's, but which sites a saddle joins, and the stability of each point in other directions, rest on that corrected potential.", "left_out": "The energies have no zero-point or thermal part, and no spin–orbit coupling. The cell is neutral, and the surface has no defects but those named."}, "known_errors": ["No measurement on a strained, capped, alloyed or partly covered metal was compared. Against 87 measured barriers on flat faces, mostly of metals, r²SCAN+rVV10's median error is 26% (0.08 eV), more often too high than too low, which misses our mark of 20%. Between cases that share an adatom or a substrate and differ by over 0.1 eV, it has the right order in 169 of 186 pairs, with a mean error of 47% of the mean difference. The measurements have errors too, and those of different laboratories sometimes differ severalfold. On the 67 that all three have, the median errors are 25% in r²SCAN+rVV10, 26% in PBEsol and 19% in RPBE.", "Against 26 measured adsorption energies of metal atoms, nearly all on metals, r²SCAN+rVV10's median error is 26% (0.53 eV; always guessing the measured median gives 15%), and it binds too strongly in 21. That misses our mark of 10%.", "A harder search from other starts, begun on another potential, was made for 24 random cases of this sort. It changed none of 31 barriers by over 0.03 eV, and 2 more had a value in only one of the searches. Rearranged structures are only met by chance, and it met one over 0.1 eV below the usual search's lowest in 1 of those cases. In one its lowest site was 1.6 eV (20%) higher.", "In 15 random cases on flat metals, two more layers with a finer k-mesh and more vacuum changed barriers by a mean of 0.01 eV (2% of their mean size) and at most 0.03 eV, and adsorption energies by a mean of 0.04 eV (1% or less of their mean size) and at most 0.14 eV. In 1 case the larger cell gave no barrier. In one more the two cells' lowest sites were unlike structures, 2.8 eV apart.", "In 11 random cases on flat metals, a wider cell changed barriers by a mean of 0.01 eV (3% of their mean size) and at most 0.07 eV, and adsorption energies by a mean of 0.04 eV (1% of their mean size) and at most 0.11 eV. In one more the two cells' lowest sites were unlike structures, 1.1 eV apart."], "meanings": "An adsorption energy is from the clean slab and the free atom, and is negative where the atom binds. A barrier for hopping is the highest saddle on the lowest route that was found from the adatom's lowest site to a copy of it, less that site's energy. A structure counts as rearranged, and not as a site, if an atom of the slab has left its place, or if the adatom lies over 2 Å below where it would touch the slab from above (by covalent radii). In an exchange the adatom takes a surface atom's place, and that atom becomes the adatom. Its barrier also counts from the lowest site.", "energies_eV": {"barrier for hopping, in the easiest direction": {"RPBE": 0.678, "r²SCAN+rVV10": 0.321}, "barrier for exchange with a surface atom": {"RPBE": 1.232, "r²SCAN+rVV10": 1.117}, "adsorption energy": {"RPBE": -3.475, "r²SCAN+rVV10": -3.412}}, "rates_per_second": {"about": "At 25, 100, 250 and 400 °C, for crossing one copy of that saddle from the site that its barrier counts from, by transition-state theory with no tunnelling or recrossing. Every method takes RPBE's prefactors, which treat the adatom alone, on a held slab, as a quantum harmonic oscillator. The prefactors haven't been checked against measurements, and an error of 0.1 eV in a barrier changes a rate 49-fold at 25 °C and 5.6-fold at 400 °C.", "hopping, in the easiest direction": {"prefactor": "8.6e12, 8.5e12, 8.4e12, 8.4e12 (from vibrations of 2.7, 2.7 and 5.9 THz at the site, and 1.1 and 4.7 THz across the saddle)", "RPBE": "3.0e1, 5.9e3, 2.5e6, 7.0e7", "r²SCAN+rVV10": "3.2e7, 3.9e8, 6.8e9, 3.3e10"}, "exchange with a surface atom": {"prefactor": "8.6e12, 8.5e12, 8.4e12, 8.4e12 (assumed to be that for hopping in the easiest direction, so these rates may be tenfold off or more)", "RPBE": "1.3e-8, 1.9e-4, 1.1e1, 5.0e3", "r²SCAN+rVV10": "1.1e-6, 6.9e-3, 1.5e2, 3.6e4"}}, "routes_in_RPBE": {"barrier for hopping, in the easiest direction": "Routes of this height span the whole plane. On the corrected potential one of them has 2 moves, of 2.7 and 2.7 Å, and advances by (2.5, -4.4) Å.", "barrier for exchange with a surface atom": "On the corrected potential the Co atom that is pushed out ends 3.6 Å from where the adatom was."}, "sites_and_saddles_in_RPBE": {"lowest site": {"place": "an hcp hollow (above an atom of the second layer)", "nearest_neighbours_A": "3 Co at 2.25", "height_over_the_clean_slab's_outermost_atom_A": 1.42, "most_displaced_atom_of_the_slab": "Pt, by 0.10 Å", "adatom's_Bader_charge_e": 0.51, "adatom's_Hirshfeld_moment_muB_along_the_top_layer's": -1.14, "change_in_the_work_function_eV": -0.76, "atoms_around_the_adatom_A": "Mo 0.00 0.00 0.00; Co 0.00 1.55 -1.63; Co 1.34 -0.78 -1.63; Co -1.34 -0.78 -1.63; Pt 2.50 1.44 -1.32; Pt 0.00 -2.89 -1.32; Pt -2.50 1.44 -1.32; Co 0.00 0.00 -3.62; Co 3.77 -0.72 -1.63; Co 1.26 3.63 -1.63; Co 2.51 -2.91 -1.63; Co -1.26 3.63 -1.63; Co -2.51 -2.91 -1.63; Co -3.78 -0.72 -1.63"}, "saddle of the hop": {"energy_over_the_lowest_site_eV": 0.678, "place": "the site atop an atom", "nearest_neighbours_A": "1 Co at 2.15", "height_over_the_clean_slab's_outermost_atom_A": 1.62, "most_displaced_atom_of_the_slab": "Co, by 0.34 Å", "adatom's_Bader_charge_e": 0.56, "adatom's_Hirshfeld_moment_muB_along_the_top_layer's": -2.52, "change_in_the_work_function_eV": -0.73, "adatom's_rough_share_of_the_motion_along_the_path": 0.82, "atoms_around_the_adatom_A": "Mo 0.00 0.00 0.00; Co 0.00 -0.01 -2.15; Pt 1.23 2.13 -1.43; Pt -1.24 -2.15 -1.43; Co 2.50 -0.02 -1.76; Co -1.27 2.16 -1.77; Co 1.25 -2.18 -1.76; Co -2.51 0.00 -1.77; Co -1.32 0.75 -3.89; Co 1.31 0.76 -3.89; Co -0.01 -1.53 -3.89"}, "saddle of the exchange": {"energy_over_the_lowest_site_eV": 1.232, "nearest_neighbours_A": "2 Co at 2.25, 1 Co at 2.26", "height_over_the_clean_slab's_outermost_atom_A": 1.33, "most_displaced_atom_of_the_slab": "Co, by 1.56 Å, with its neighbours 1 Mo at 2.26, 2 Co at 2.34 Å", "adatom's_Bader_charge_e": 0.6, "adatom's_Hirshfeld_moment_muB_along_the_top_layer's": -1.29, "change_in_the_work_function_eV": -0.56, "adatom's_rough_share_of_the_motion_along_the_path": 0.17, "atoms_around_the_adatom_A": "Mo 0.00 0.00 0.00; Co 1.43 -0.71 -1.59; Co 0.10 1.59 -1.59; Co -1.95 -1.12 -0.23; Pt -0.04 -2.70 -1.21; Pt -2.36 1.32 -1.21; Pt 2.60 1.50 -1.30; Co 0.05 0.03 -3.53; Co 2.52 -2.88 -1.54; Co -1.23 3.62 -1.54; Co -2.51 -2.94 -1.58; Co -3.81 -0.70 -1.58; Co 3.83 -0.70 -1.54; Co 1.31 3.67 -1.54"}, "end of the exchange": {"nearest_neighbours_A": "2 Co at 2.54, 1 Co at 2.55, 2 Co at 2.56, 2 Pt at 2.56, 2 Co at 2.59, 1 Co at 2.76", "height_over_the_clean_slab's_outermost_atom_A": -0.11, "most_displaced_atom_of_the_slab": "Co, by 2.82 Å, with its neighbours 2 Co at 2.27, 1 Pt at 2.63, 1 Mo at 2.76 Å", "place": "in the place of the atom that it pushed out", "adatom's_Bader_charge_e": 0.67, "adatom's_Hirshfeld_moment_muB_along_the_top_layer's": -0.59, "change_in_the_work_function_eV": -0.45, "atoms_around_the_adatom_A": "Mo 0.00 0.00 0.00; Co 0.00 -1.46 -2.08; Co -1.26 0.73 -2.08; Co 1.27 0.73 -2.09; Co 2.55 0.00 -0.07; Co 1.28 2.21 -0.07; Pt 1.30 -2.20 0.18; Pt -1.26 2.23 0.18; Co -1.23 -2.28 -0.10; Co -2.59 0.07 -0.10; Co -1.87 -1.08 1.72; Co 2.52 -1.45 -2.05; Co 0.00 2.90 -2.05; Co -2.51 -1.45 -2.06; Co 0.00 0.00 -4.14"}, "other site 1": {"energy_over_the_lowest_site_eV": 0.228, "place": "0.2 Å from a bridge", "nearest_neighbours_A": "2 Co at 2.22, 1 Co at 2.48, 1 Pt at 2.71", "height_over_the_clean_slab's_outermost_atom_A": 1.49, "most_displaced_atom_of_the_slab": "Pt, by 0.18 Å", "adatom's_Bader_charge_e": 0.52, "adatom's_Hirshfeld_moment_muB_along_the_top_layer's": -1.14, "change_in_the_work_function_eV": -0.77, "atoms_around_the_adatom_A": "Mo 0.00 0.00 0.00; Co -0.48 -1.31 -1.72; Co 0.89 1.08 -1.72; Co -1.66 0.96 -1.57; Pt 2.05 -1.18 -1.32; Pt -0.44 3.17 -1.42; Pt -2.96 -1.21 -1.42; Co 0.84 -0.49 -3.70; Co 3.36 0.97 -1.69; Co 0.84 -3.39 -1.69; Co -1.68 -0.49 -3.68; Co -0.42 1.70 -3.68; Co 2.09 3.16 -1.70; Co -1.69 -3.39 -1.70"}}, "clean_surface": {"work_function_eV": {"RPBE": 4.93, "r²SCAN+rVV10": 5.24}, "top_layer's_d_band_centre_from_the_Fermi_level_eV": {"RPBE": {"Co": -1.44, "Pt": -2.84}}, "largest_Hirshfeld_moment_of_an_atom_muB": {"RPBE": 1.77, "r²SCAN+rVV10": 1.93}}, "free_atom": {"moment_muB": {"RPBE": 6.0, "r²SCAN+rVV10": 6.0}}, "run_times": ["r²SCAN+rVV10 relaxation of a bulk metal in the DFT code (2 atoms): 14 s on 8 vCPUs (AMD EPYC).", "r²SCAN+rVV10 relaxation of a clean slab (64 atoms): 457 s on 16 vCPUs (AMD EPYC).", "RPBE relaxation of a bulk metal in the DFT code (2 atoms): 13 s on 8 vCPUs (AMD EPYC).", "RPBE relaxation of a clean slab, 2 runs (64 atoms): 72 to 623 s each on 16 vCPUs (AMD EPYC 9755, Intel Xeon).", "search for sites and paths on the learned potential PET-OMat-S v1.0.0 (65 atoms): 179 s on 8 vCPUs (Intel Xeon).", "RPBE single points that steer the search in the DFT code, 8 runs (65 atoms): 147 to 1,785 s each on 16 vCPUs (AMD EPYC, AMD EPYC 9755, Intel Xeon, Intel Xeon 6975P-C, Intel Xeon Platinum 8259CL).", "search for sites and paths on the learned potential PET-OMat-S v1.0.0, corrected to the DFT points so far, 4 runs (65 atoms): 176 to 305 s each on 8 vCPUs (AMD EPYC, Intel Xeon).", "RPBE points that settle a minimum, and its search for lower states, in the DFT code, 3 runs (65 atoms): 339 to 453 s each on 16 vCPUs (AMD EPYC, Intel Xeon).", "RPBE points that settle a saddle, and its search for lower states, in the DFT code, 3 runs (65 atoms): 768 to 945 s each on 16 vCPUs (AMD EPYC 9755, Intel Xeon).", "RPBE single point of a clean slab, with the search for lower states, in the DFT code (64 atoms): 196 s on 16 vCPUs (AMD EPYC).", "RPBE states of a free atom in the DFT code (1 atoms): 9 s on 8 vCPUs (AMD EPYC).", "RPBE single points for the adatom's vibrations in the DFT code, 2 runs (65 atoms): 338 to 656 s each on 16 vCPUs (Intel Xeon).", "r²SCAN+rVV10 single point of a clean slab, with the search for lower states, in the DFT code (64 atoms): 622 s on 16 vCPUs (Intel Xeon 6975P-C).", "r²SCAN+rVV10 states of a free atom in the DFT code (1 atoms): 34 s on 8 vCPUs (AMD EPYC).", "r²SCAN+rVV10 points that settle a minimum, and its search for lower states, in the DFT code, 2 runs (65 atoms): 687 to 833 s each on 16 vCPUs (AMD EPYC).", "r²SCAN+rVV10 points that settle a saddle, and its search for lower states, in the DFT code, 2 runs (65 atoms): 1,749 to 4,690 s each on 16 vCPUs (Intel Xeon, Intel Xeon 6975P-C)."]}